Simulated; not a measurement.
{"formula": "Hf3Pd4Bi4", "space_group": "I-42m", "property": "electric field gradients and quadrupole couplings", "method": {"name": "r²SCAN", "program": "dft", "known_error": "In our tests on 74 crystals, 83 quadrupole couplings of various elements lay typically 10% from the measured ones, and within 25% four times in five, though small ones can be far off."}, "notes": ["The gradients are for atoms at rest. Vzz is the tensor's principal value of largest size. A coupling is the size of eQVzz/h, for the isotope's tabulated quadrupole moment Q (Stone, IAEA, INDC(NDS)-0833, 2021, and for Bi arXiv:2503.19488). A site's number counts its element's sites in the structure's order. The gradients are calculated with harder PAW data than usual, which can change the gradients at elements other than Bi by about a tenth.", "Spin–orbit coupling is left out, which can move the gradients at and beside Hf and Bi. In our tests it moved some heavy elements' by next to nothing, and Bi's in Bi₂Se₃ by over half.", "The remaining notes are on the crystal's structure and ground state.", "Without spin–orbit coupling, the gap in r²SCAN of a compound of Pb, Bi or Po can be far wider than the real one, as it is in PbTe and Bi₂Te₃."], "values": {"sites": {"Hf1": {"Vzz_1e21_V_per_m2": -6.39, "asymmetry": 0.0, "isotope": "177Hf", "quadrupole_coupling_size_MHz": 520, "highest_NQR_line_MHz": 112}, "Hf2": {"Vzz_1e21_V_per_m2": -0.93, "asymmetry": 0.0, "isotope": "177Hf", "quadrupole_coupling_size_MHz": 75.9, "highest_NQR_line_MHz": 16.3}, "Pd": {"Vzz_1e21_V_per_m2": null}, "Bi1": {"Vzz_1e21_V_per_m2": 8.3, "asymmetry": 0.78, "Vzz_axis": "at right angles to c", "isotope": "209Bi", "quadrupole_coupling_size_MHz": 84.7, "highest_NQR_line_MHz": 13.4}, "Bi2": {"Vzz_1e21_V_per_m2": -21.8, "asymmetry": 0.17, "Vzz_axis": "at right angles to c", "isotope": "209Bi", "quadrupole_coupling_size_MHz": 222, "highest_NQR_line_MHz": 36.9}}}, "structure": {"cell": {"a": 6.47, "c": 12.633}, "sites": [["Hf", "2a", 0, 0, 0], ["Hf", "4d", 0, 0.5, 0.25], ["Pd", "8i", 0.2327, 0.2327, 0.1304], ["Bi", "4c", 0, 0.5, 0], ["Bi", "4e", 0, 0, 0.2689]], "relaxed_in": "r²SCAN", "starting_structure": "a calculated one from the Open Quantum Materials Database"}, "ground_state": {"method": "r²SCAN", "program": "dft", "energy_above_hull_meV_per_atom": 0, "magnetic_order": "none"}, "notes_on_the_results": {"notes": ["In 10²¹ V/m², Vzz comes out as −3.64 (asymmetry 0.63) at Pd. That isn't given as a value, since it's what is left of large parts that cancel, on which our codes have disagreed.", "By Löwdin's projections, Bi1's p orbital along the axis of Vzz holds 1.21 electrons, and the two across it 1.24 each on average; Bi2's p orbital along the axis of Vzz holds 1.26 electrons, and the two across it 1.17 each on average. These counts move charge from anions to cations, so they compare only between sites with like neighbours, and to about 0.03 electron. In our tests an imbalance of under 0.2 electron followed the gradient poorly."]}, "run_times": {"this_property": ["r²SCAN single point with electric field gradients (11 atoms, 147 k-points, 800 eV cutoff): 68 s on 4 vCPUs (AMD EPYC).", "r²SCAN single point (11 atoms, 147 k-points): 35 s on 4 vCPUs (AMD EPYC).", "Together these used 6.9 vCPU-minutes."]}}